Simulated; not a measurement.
{"layers_of": "NH3", "formula": "H3N", "series": "Only the coverage changes.", "face": "Ir(100)", "about": "Part of a network of reactions for the thermal atomic layer deposition of Ir on itself. The slab was cut from the crystal at rev-vdW-DF2's lattice (a = 3.859 Å), and is 7.7 Å thick, with its lowest 60% of atoms held. In rev-vdW-DF2 its surface energy is 22% above that of the lowest face that was tried, (111). In rev-vdW-DF2's tests of this slab with Cl, CO and an adatom, a finer k-mesh than the energies' moved an energy of adsorption by up to 0.009 eV (0.5%), a wider cell (where the site was the same) by 0.02 eV (0.9%), and more held layers by 0.06 eV (3.3%), where the percentages are of those energies' mean size. This face is as it was cut. A real clean Ir(100) takes on a denser, nearly hexagonal top layer, which many adsorbates undo, and which wasn't calculated.", "method": "Plane-wave PAW DFT in our DFT code. rev-vdW-DF2 made the structures and vibrations, from starts that learned potentials proposed, and r²SCAN+rVV10, optB88-vdW and RPBE are single points on those structures. optB88-vdW is close kin to rev-vdW-DF2, so their agreement shows little. RPBE has no dispersion, so it binds large fragments too weakly, to the slab and to each other. A star marks what is adsorbed. Energies are electronic, with no zero-point energy unless they say so. PET-MAD ran with D3 dispersion. The slab is Ir80, with its lowest 48 atoms held, in a cell of 1.19 nm² by 25 Å, with a dipole correction. Its k-mesh is 2×2 shifted for structures and 3×3 shifted for energies, which are extrapolated from a Gaussian smearing of 0.2 eV. Each energy had a search for lower electronic states. rev-vdW-DF2's also tested for a magnet, and the other methods have spin only where it found one. Each layer is the lowest that was found with every copy whole and touching the slab, and with no atom of the slab over about 1.8 Å from its site. It has to repeat with the cell, so an order that doesn't fit is missed. Copies may not come within bonding distance, of about 1.25 single bonds, except by metal, Si or B atoms, or as bare P. Nothing here tests a layer against breaking up, or against a compound of the film.", "known_errors": ["Against 9 binding energies of H, O and small molecules on Ru, Rh and Ir, derived from measurements, the mean absolute error was 0.33 eV (29% of the mean size) in rev-vdW-DF2, 0.49 (43%) in r²SCAN+rVV10, 0.33 (29%) in optB88-vdW and 0.29 (25%) in RPBE. In rev-vdW-DF2, all of them were too strong. RPBE's error is mostly that of NH₃ and two alkanes, which it binds too weakly or not at all. In rev-vdW-DF2, 7 differences between them of over 0.2 eV (0.61 on average) were 25% off, and 100% had the right sign. So rev-vdW-DF2 missed our pass mark (0.2 eV and 25%, with differences under 50% off and 85% right in sign). Trends between faces are barely tested. No measured case had a halogen, a precursor or a large ligand, or was on Mo or a compound.", "Against the 7 densest layers seen in vacuum on Ru and Rh, the mean absolute error was 0.10 of a layer (17% of the mean size) in rev-vdW-DF2, 0.14 (23%) in r²SCAN+rVV10, 0.10 (17%) in optB88-vdW and 0.08 (14%) in RPBE. Ours end where one more molecule binds by under 30 kT, partly at assumed temperatures, and Cl's and Br's were 56% and 31% too dense in rev-vdW-DF2, though slow sticking may limit the measured ones. Against 2 measured falls of binding with coverage on Ru, the mean absolute error was 0.18 eV (41% of the mean size) in rev-vdW-DF2, 0.15 (34%) in r²SCAN+rVV10, 0.18 (40%) in optB88-vdW and 0.07 (16%) in RPBE. So rev-vdW-DF2 met our pass mark (20% in the layers, and 0.2 eV and 50% in the falls). No measured case was of a large ligand, or on Mo or a compound.", "For 42 random fragments and faces, a search twice as long from another seed differed by 0.010 eV a copy on average over 216 counts (4% of their mean change with coverage), and 0.24 at worst, where no atom of the slab had moved by over 0.8 Å. Where one had, it was 0.037 eV a copy on average over 69 counts (11% of their mean change with coverage), and 0.23 at worst.", "In 54 random cases with no spin in the narrower cells, VASP's r²SCAN+rVV10 gave the changes in a copy's mean energy with coverage within 0.011 eV of this program's on average (2.4% of their mean size), and 0.05 eV at worst."], "search": "At each count the learned potential PET-MAD began 64 to 96 relaxations, of ordered and random arrangements and of changes to the lowest. Another learned potential also ranked the lowest, with short anneals. DFT relaxed up to 4 of each count, and a lower one may exist.", "reaction": "NH3(g) → NH3*", "how_to_read": "A further copy's energy is the mean for those added since the row before. Structures have z from the clean slab's highest atom, and leave out H. Distances between copies leave out H. Only the last listed copy vibrates, with everything else still, and it needn't be a typical one.", "clean_face_in_rev-vdW-DF2": {"sides_Å": [[10.91, 0.0], [0.0, 10.91]], "repeats_of_its_smallest_cell": 16, "work_function_eV": 5.81, "highest_atoms_Å": "Ir 1.36 1.36 -1.82; Ir 1.36 4.09 -1.82; Ir 1.36 6.82 -1.82; Ir 1.36 9.55 -1.82; Ir 4.09 1.36 -1.82; Ir 4.09 4.09 -1.82; Ir 4.09 6.82 -1.82; Ir 4.09 9.55 -1.82; Ir 6.82 1.36 -1.82; Ir 6.82 4.09 -1.82; Ir 6.82 6.82 -1.82; Ir 6.82 9.55 -1.82; Ir 9.55 1.36 -1.82; Ir 9.55 4.09 -1.82; Ir 9.55 6.82 -1.82; Ir 9.55 9.55 -1.82; Ir 0.00 0.00 0.00; Ir 0.00 2.73 0.00; Ir 0.00 5.46 0.00; Ir 0.00 8.19 0.00; Ir 2.73 0.00 0.00; Ir 2.73 2.73 0.00; Ir 2.73 5.46 0.00; Ir 2.73 8.19 0.00; Ir 5.46 0.00 0.00; Ir 5.46 2.73 0.00; Ir 5.46 5.46 0.00; Ir 5.46 8.19 0.00; Ir 8.19 0.00 0.00; Ir 8.19 2.73 0.00; Ir 8.18 5.46 0.00; Ir 8.19 8.19 0.00"}, "layers": [{"copies": 1, "per_nm²": 0.8, "each_further_copy_eV": {"rev-vdW-DF2": -1.39, "r²SCAN+rVV10": -1.55, "optB88-vdW": -1.37, "RPBE": -0.86, "range": "0.69 eV, 53% of their mean size (0.18 eV without RPBE)", "signs": "agree"}, "in_rev-vdW-DF2": {"copies_by_their_bonds": {"N to 1 Ir": 1}, "bonds_to_the_slab_Å": {"N–Ir": "2.14"}, "mean_bader_charge_e": 0.23, "work_function_eV": 4.9, "largest_move_of_a_slab_atom_Å": 0.09, "the_last_copy's_wavenumbers_cm-1": "32 102 105 398 683 684 1183 1573 1579 3318 3433 3433", "structure_Å": "N 8.14 10.90 2.23"}}, {"copies": 4, "per_nm²": 3.4, "each_further_copy_eV": {"rev-vdW-DF2": -1.09, "r²SCAN+rVV10": -1.25, "optB88-vdW": -1.06, "RPBE": -0.54, "range": "0.71 eV, 72% of their mean size (0.19 eV without RPBE)", "signs": "agree"}, "mean_of_all_copies_eV": {"rev-vdW-DF2": -1.16, "r²SCAN+rVV10": -1.32, "optB88-vdW": -1.14, "RPBE": -0.62}, "in_rev-vdW-DF2": {"copies_by_their_bonds": {"N to 1 Ir": 4}, "bonds_to_the_slab_Å": {"N–Ir": "2.14"}, "to_the_nearest_other_copy_Å": "5.28", "mean_bader_charge_e": 0.17, "work_function_eV": 3.01, "largest_move_of_a_slab_atom_Å": 0.07, "the_last_copy's_wavenumbers_cm-1": "42 98 112 398 669 671 1104 1552 1559 3295 3423 3425", "structure_Å": "N 8.17 5.55 2.21; N 2.72 5.37 2.21; N 8.19 10.82 2.21; N 2.74 0.09 2.21"}}, {"copies": 6, "per_nm²": 5.0, "each_further_copy_eV": {"rev-vdW-DF2": -0.52, "r²SCAN+rVV10": -0.62, "optB88-vdW": -0.51, "RPBE": 0.05, "range": "0.67 eV, 158% of their mean size (0.11 eV without RPBE)", "signs": "differ, but only by RPBE's"}, "mean_of_all_copies_eV": {"rev-vdW-DF2": -0.95, "r²SCAN+rVV10": -1.09, "optB88-vdW": -0.93, "RPBE": -0.39}, "in_rev-vdW-DF2": {"copies_by_their_bonds": {"N to 1 Ir": 6}, "bonds_to_the_slab_Å": {"N–Ir": "2.15 to 2.16"}, "to_the_nearest_other_copy_Å": "4.03 to 4.07", "mean_bader_charge_e": 0.1, "work_function_eV": 2.46, "largest_move_of_a_slab_atom_Å": 0.08, "the_last_copy's_wavenumbers_cm-1": "51 106 128 367 605 609 1026 1522 1560 3248 3375 3422", "structure_Å": "N 8.21 0.36 2.20; N 2.75 5.09 2.20; N 8.21 5.09 2.20; N 10.82 8.21 2.23; N 2.75 11.28 2.20; N 5.36 8.17 2.23"}}, {"copies": 8, "per_nm²": 6.7, "each_further_copy_eV": {"rev-vdW-DF2": -0.22, "r²SCAN+rVV10": -0.25, "optB88-vdW": -0.22, "RPBE": 0.41, "range": "0.66 eV, 240% of their mean size (0.03 eV without RPBE)", "signs": "differ, but only by RPBE's"}, "mean_of_all_copies_eV": {"rev-vdW-DF2": -0.77, "r²SCAN+rVV10": -0.88, "optB88-vdW": -0.75, "RPBE": -0.19}, "in_rev-vdW-DF2": {"copies_by_their_bonds": {"N to 1 Ir": 8}, "bonds_to_the_slab_Å": {"N–Ir": "2.17"}, "to_the_nearest_other_copy_Å": "3.86", "mean_bader_charge_e": 0.04, "work_function_eV": 2.3, "largest_move_of_a_slab_atom_Å": 0.09, "the_last_copy's_wavenumbers_cm-1": "99 125 173 350 594 602 1014 1506 1563 3198 3308 3386", "structure_Å": "N 2.94 10.70 2.23; N 8.39 5.24 2.23; N 5.25 2.94 2.23; N -0.21 8.40 2.23; N 7.97 11.12 2.23; N 5.67 7.98 2.23; N 0.21 2.52 2.23; N 2.52 5.67 2.23"}}, {"copies": 10, "per_nm²": 8.4, "each_further_copy_eV": {"rev-vdW-DF2": 0.42, "r²SCAN+rVV10": 0.33, "optB88-vdW": 0.44, "RPBE": 1.23, "range": "0.90 eV, 149% of their mean size (0.11 eV without RPBE)", "signs": "agree"}, "mean_of_all_copies_eV": {"rev-vdW-DF2": -0.53, "r²SCAN+rVV10": -0.64, "optB88-vdW": -0.51, "RPBE": 0.09}, "in_rev-vdW-DF2": {"copies_by_their_bonds": {"N to 1 Ir": 10}, "bonds_to_the_slab_Å": {"N–Ir": "2.18 to 2.24"}, "to_the_nearest_other_copy_Å": "3.03 to 3.28", "mean_bader_charge_e": 0.0, "work_function_eV": 2.43, "largest_move_of_a_slab_atom_Å": 0.08, "the_last_copy's_wavenumbers_cm-1": "156 179 255 260 555 611 1088 1505 1548 3053 3250 3396", "structure_Å": "N 5.74 10.75 2.23; N 5.55 3.14 2.24; N 2.82 5.00 2.25; N 5.61 7.59 2.21; N 8.57 2.75 2.23; N 10.67 5.35 2.23; N 8.60 8.05 2.23; N 10.51 10.93 2.24; N 2.38 8.26 2.22; N 2.57 0.62 2.20"}}], "denser_layers": "With 11 copies PET-MAD's relaxations left no such layer: a copy rose out of contact with the slab (32 starts). DFT didn't try that count. Beyond 8 in the cell further copies are unbound against NH3(g) in every method, so those rows are forced packings. A real layer may saturate well before that.", "lower_structures": ["In rev-vdW-DF2, with 10 in the cell, a start in which a copy rose out of contact with the slab ended 1.00 eV a cell lower, so that layer is at best metastable."], "whether_the_methods_agree_on_further_copies": {"margin_eV": 0.05, "on_each_member's_sign": {"agree": 3, "disagree": 2}, "on_each_pair's_order": {"agree": 10, "disagree": 0}}, "at_equilibrium": {"about": "Which of these counts, or none, has the lowest free energy under 10 Pa of NH3 as an ideal gas. Every copy is given the last one's harmonic vibrations, or the nearest row's where that copy isn't bound as most are, with modes under 50 cm⁻¹ raised to that. The entropy of their arrangement is left out, so it's rough, and it says nothing of how fast the layer forms, or of whether it reacts instead.", "°C": [200, 300, 400], "copies": {"rev-vdW-DF2": [1, 1, 0], "r²SCAN+rVV10": [4, 1, 0], "optB88-vdW": [1, 1, 0], "RPBE": [0, 0, 0]}, "the_next_lowest_in_rev-vdW-DF2": ["4, at +0.11 eV a cell", "0, at +0.03 eV a cell", "1, at +0.18 eV a cell"]}, "run_times": ["a search for a fragment's layers with the learned potential PET-MAD (128 atoms): 1,455 s on 16 vCPUs (AMD EPYC).", "anneals by molecular dynamics, and relaxations with a learned potential, and not DFT, 5 runs (84 to 120 atoms): 100 to 135 s each on one shared H100.", "relaxations with a learned potential, and not DFT, 5 runs (84 to 120 atoms): 1 to 4 s each on one shared H100.", "rev-vdW-DF2 relaxation of a slab in our DFT code, 19 runs (80 to 120 atoms): 58 to 1,486 s each on 16 vCPUs (AMD EPYC, Intel Xeon).", "rev-vdW-DF2 single point on a slab in our DFT code, with a search for lower electronic states, 7 runs (80 to 120 atoms): 29 to 1,394 s each on 16 vCPUs (AMD EPYC, Intel Xeon).", "r²SCAN+rVV10 single point on a slab in our DFT code, with a search for lower electronic states, 6 runs (80 to 120 atoms): 193 to 808 s each on 16 vCPUs (AMD EPYC, Intel Xeon).", "optB88-vdW single point on a slab in our DFT code, with a search for lower electronic states, 6 runs (80 to 120 atoms): 49 to 111 s each on 16 vCPUs (AMD EPYC).", "RPBE single point on a slab in our DFT code, with a search for lower electronic states, 6 runs (80 to 120 atoms): 56 to 596 s each on 16 vCPUs (AMD EPYC, Intel Xeon).", "rev-vdW-DF2 force constants of an adsorbate by finite differences in our DFT code, 5 runs (84 to 120 atoms): 484 to 1,600 s each on 16 vCPUs (AMD EPYC, Intel Xeon)."]}